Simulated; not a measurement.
{"series": "Sb adatoms at steps of Zr", "what_changes": "the step", "about": "These values are gathered from the members' own records, and the series may have further members that aren't given here. A pair of members is compared in the methods that have both. The methods disagree on it if two put it in opposite orders, each by more than any stated margin, and it's otherwise too close to tell if one is within that margin. Signs are counted likewise. A percentage is null where the mean size is within the margin. Agreement between methods doesn't show that they're right.", "quantities": [{"quantity": "barrier for hopping along the step's foot, in eV", "methods_and_checks": ["Plane-wave PAW in the DFT code. Sites and paths were searched on a learned potential that was corrected to each member's first method, and were converged in every semilocal one, while any hybrid's values are single points. The steps lie only four to six rows apart, and wider terraces weren't tried. That, the slab's thinness and its k-mesh can each move a small value by a large part of itself. A barrier for hopping is the highest saddle on the lowest route that was found from the adatom's lowest site to a copy of it, less that site's energy. Against 5 measured barriers along steps, r²SCAN+rVV10's median error is 35% (0.27 eV), and against 10 measured Ehrlich–Schwoebel barriers it is 0.15 eV (120% of their mean size), with 0.68 eV the worst. PBEsol's are 39% and 136%, and RPBE's 30% and 98%. Always guessing the median measured value would err by 18% and 0.05 eV (44%), so both miss our marks. It was noticed afterwards that one measured descent probably counts from a trap at the step's brink. Counted so, r²SCAN+rVV10's median error falls to 0.10 eV (85%), which still misses. Real steps have kinks, at which descent can be easier."], "members": [{"member": "a B step (with a triangular microfacet) of Zr(0001)", "note": "Its own record lists a doubt.", "PBEsol": 0.384, "r²SCAN+rVV10": 0.466, "RPBE": 0.362}, {"member": "an A step (with a square microfacet) of Zr(0001)", "note": "Its own record lists a doubt.", "PBEsol": 0.29, "r²SCAN+rVV10": 0.243, "RPBE": 0.274}], "agreement": {"margin": 0.02, "all methods": {"on_each_member's_sign": {"agree": 2, "disagree": 0}, "on_each_pair's_order": {"agree": 1, "disagree": 0}}, "r²SCAN+rVV10 against PBEsol": {"on_each_member's_sign": {"agree": 2, "disagree": 0}, "on_each_pair's_order": {"agree": 1, "disagree": 0}, "mean_difference": 0.0175, "mean_absolute_difference_as_percent_of_the_mean_size": 19.1, "mean_absolute_difference_in_changes_between_members_as_percent_of_their_mean_size": 137.2}, "RPBE against PBEsol": {"on_each_member's_sign": {"agree": 2, "disagree": 0}, "on_each_pair's_order": {"agree": 1, "disagree": 0}, "mean_difference": -0.019, "mean_absolute_difference_as_percent_of_the_mean_size": 5.6, "mean_absolute_difference_in_changes_between_members_as_percent_of_their_mean_size": 6.4}}}, {"quantity": "Ehrlich–Schwoebel barrier, by a hop, in eV", "methods_and_checks": ["Plane-wave PAW in the DFT code. Sites and paths were searched on a learned potential that was corrected to each member's first method, and were converged in every semilocal one, while any hybrid's values are single points. The steps lie only four to six rows apart, and wider terraces weren't tried. That, the slab's thinness and its k-mesh can each move a small value by a large part of itself. An Ehrlich–Schwoebel barrier is the descent's saddle less that of the terrace's hop. Against 5 measured barriers along steps, r²SCAN+rVV10's median error is 35% (0.27 eV), and against 10 measured Ehrlich–Schwoebel barriers it is 0.15 eV (120% of their mean size), with 0.68 eV the worst. PBEsol's are 39% and 136%, and RPBE's 30% and 98%. Always guessing the median measured value would err by 18% and 0.05 eV (44%), so both miss our marks. It was noticed afterwards that one measured descent probably counts from a trap at the step's brink. Counted so, r²SCAN+rVV10's median error falls to 0.10 eV (85%), which still misses. Real steps have kinks, at which descent can be easier."], "members": [{"member": "a B step (with a triangular microfacet) of Zr(0001)", "note": "Its own record lists a doubt.", "PBEsol": 0.854, "r²SCAN+rVV10": 0.794, "RPBE": 0.804}, {"member": "an A step (with a square microfacet) of Zr(0001)", "note": "Its own record lists a doubt.", "PBEsol": 0.965, "r²SCAN+rVV10": 0.94, "RPBE": 0.862}], "agreement": {"margin": 0.02, "all methods": {"on_each_member's_sign": {"agree": 2, "disagree": 0}, "on_each_pair's_order": {"agree": 1, "disagree": 0}}, "r²SCAN+rVV10 against PBEsol": {"on_each_member's_sign": {"agree": 2, "disagree": 0}, "on_each_pair's_order": {"agree": 1, "disagree": 0}, "mean_difference": -0.0425, "mean_absolute_difference_as_percent_of_the_mean_size": 4.7, "mean_absolute_difference_in_changes_between_members_as_percent_of_their_mean_size": 31.5}, "RPBE against PBEsol": {"on_each_member's_sign": {"agree": 2, "disagree": 0}, "on_each_pair's_order": {"agree": 1, "disagree": 0}, "mean_difference": -0.0765, "mean_absolute_difference_as_percent_of_the_mean_size": 8.4, "mean_absolute_difference_in_changes_between_members_as_percent_of_their_mean_size": 47.7}}}, {"quantity": "Ehrlich–Schwoebel barrier, by exchange, in eV", "methods_and_checks": ["Plane-wave PAW in the DFT code. Sites and paths were searched on a learned potential that was corrected to each member's first method, and were converged in every semilocal one, while any hybrid's values are single points. The steps lie only four to six rows apart, and wider terraces weren't tried. That, the slab's thinness and its k-mesh can each move a small value by a large part of itself. An Ehrlich–Schwoebel barrier is the descent's saddle less that of the terrace's hop. Against 5 measured barriers along steps, r²SCAN+rVV10's median error is 35% (0.27 eV), and against 10 measured Ehrlich–Schwoebel barriers it is 0.15 eV (120% of their mean size), with 0.68 eV the worst. PBEsol's are 39% and 136%, and RPBE's 30% and 98%. Always guessing the median measured value would err by 18% and 0.05 eV (44%), so both miss our marks. It was noticed afterwards that one measured descent probably counts from a trap at the step's brink. Counted so, r²SCAN+rVV10's median error falls to 0.10 eV (85%), which still misses. Real steps have kinks, at which descent can be easier."], "members": [{"member": "a B step (with a triangular microfacet) of Zr(0001)", "note": "Its own record lists a doubt.", "PBEsol": -0.007, "r²SCAN+rVV10": 0.011, "RPBE": 0.02}, {"member": "an A step (with a square microfacet) of Zr(0001)", "note": "Its own record lists a doubt.", "PBEsol": -0.165, "r²SCAN+rVV10": -0.064, "RPBE": 0.096}], "agreement": {"margin": 0.02, "all methods": {"on_each_member's_sign": {"agree": 0, "disagree": 1, "too_close_to_tell": 1}, "on_each_pair's_order": {"agree": 0, "disagree": 1}}, "r²SCAN+rVV10 against PBEsol": {"on_each_member's_sign": {"agree": 1, "disagree": 0, "too_close_to_tell": 1}, "on_each_pair's_order": {"agree": 1, "disagree": 0}, "mean_difference": 0.0595, "mean_absolute_difference_as_percent_of_the_mean_size": 69.2, "mean_absolute_difference_in_changes_between_members_as_percent_of_their_mean_size": 52.5}, "RPBE against PBEsol": {"on_each_member's_sign": {"agree": 0, "disagree": 1, "too_close_to_tell": 1}, "on_each_pair's_order": {"agree": 0, "disagree": 1}, "mean_difference": 0.144, "mean_absolute_difference_as_percent_of_the_mean_size": 167.4, "mean_absolute_difference_in_changes_between_members_as_percent_of_their_mean_size": 148.1}}}, {"quantity": "energy at the step's foot, from the terrace, in eV", "methods_and_checks": ["Plane-wave PAW in the DFT code. Sites and paths were searched on a learned potential that was corrected to each member's first method, and were converged in every semilocal one, while any hybrid's values are single points. The steps lie only four to six rows apart, and wider terraces weren't tried. That, the slab's thinness and its k-mesh can each move a small value by a large part of itself. It is negative where the step's foot binds the adatom more strongly than the terrace does. It wasn't checked against measurements."], "members": [{"member": "a B step (with a triangular microfacet) of Zr(0001)", "note": "Its own record lists a doubt.", "PBEsol": -0.763, "r²SCAN+rVV10": -0.853, "RPBE": -0.679}, {"member": "an A step (with a square microfacet) of Zr(0001)", "note": "Its own record lists a doubt.", "PBEsol": -0.663, "r²SCAN+rVV10": -0.676, "RPBE": -0.57}], "agreement": {"margin": 0.02, "all methods": {"on_each_member's_sign": {"agree": 2, "disagree": 0}, "on_each_pair's_order": {"agree": 1, "disagree": 0}}, "r²SCAN+rVV10 against PBEsol": {"on_each_member's_sign": {"agree": 2, "disagree": 0}, "on_each_pair's_order": {"agree": 1, "disagree": 0}, "mean_difference": -0.0515, "mean_absolute_difference_as_percent_of_the_mean_size": 7.2, "mean_absolute_difference_in_changes_between_members_as_percent_of_their_mean_size": 77.0}, "RPBE against PBEsol": {"on_each_member's_sign": {"agree": 2, "disagree": 0}, "on_each_pair's_order": {"agree": 1, "disagree": 0}, "mean_difference": 0.0885, "mean_absolute_difference_as_percent_of_the_mean_size": 12.4, "mean_absolute_difference_in_changes_between_members_as_percent_of_their_mean_size": 9.0}}}, {"quantity": "adsorption energy at the step's foot, in eV", "methods_and_checks": ["Plane-wave PAW in the DFT code. Sites and paths were searched on a learned potential that was corrected to each member's first method, and were converged in every semilocal one, while any hybrid's values are single points. The steps lie only four to six rows apart, and wider terraces weren't tried. That, the slab's thinness and its k-mesh can each move a small value by a large part of itself. An adsorption energy is from the clean slab and the free atom, and is negative where the atom binds. Against 26 measured adsorption energies of metal atoms, nearly all on metals, r²SCAN+rVV10's median error is 26% (0.53 eV; always guessing the measured median gives 15%), and it binds too strongly in 21. That misses our mark of 10%."], "members": [{"member": "a B step (with a triangular microfacet) of Zr(0001)", "note": "Its own record lists a doubt.", "PBEsol": -5.553, "r²SCAN+rVV10": -5.503, "RPBE": -4.659}, {"member": "an A step (with a square microfacet) of Zr(0001)", "note": "Its own record lists a doubt.", "PBEsol": -5.462, "r²SCAN+rVV10": -5.332, "RPBE": -4.552}], "agreement": {"margin": 0.02, "all methods": {"on_each_member's_sign": {"agree": 2, "disagree": 0}, "on_each_pair's_order": {"agree": 1, "disagree": 0}}, "r²SCAN+rVV10 against PBEsol": {"on_each_member's_sign": {"agree": 2, "disagree": 0}, "on_each_pair's_order": {"agree": 1, "disagree": 0}, "mean_difference": 0.09, "mean_absolute_difference_as_percent_of_the_mean_size": 1.6, "mean_absolute_difference_in_changes_between_members_as_percent_of_their_mean_size": 87.9}, "RPBE against PBEsol": {"on_each_member's_sign": {"agree": 2, "disagree": 0}, "on_each_pair's_order": {"agree": 1, "disagree": 0}, "mean_difference": 0.902, "mean_absolute_difference_as_percent_of_the_mean_size": 16.4, "mean_absolute_difference_in_changes_between_members_as_percent_of_their_mean_size": 17.6}}}]}